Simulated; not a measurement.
{"formula": "NiWO4", "space_group": "P2_1/c", "property": "orbital make-up of the electronic states", "method": {"name": "r²SCAN+U (U = 2.4 eV on Ni and 3 eV on W), with Löwdin's projections of the states", "program": "our DFT code", "known_error": "In our tests on eleven compounds of Cr to Ni, VASP's U, which acts on other orbitals than our DFT code's, gave the d states 1 to 9 points more of the valence edge, in one made the lowest empty state another band's, and moved the d states' centre up by up to 0.4 eV and the anion's p down by up to 0.6 in the five where those were compared, while another choice of orbitals often changes a share by 10 to 60% of itself."}, "notes": ["Our DFT code projects the states on free atoms' orbitals, made orthogonal by Löwdin's method, and our own script averages over energy, so counts and shares are approximate.", "A shell's centre is the mean energy of the middle 80% of its filled states, over all its element's atoms, and its marks are the means around their 10% and 90% points. Its count includes its share of the bonds, so a formally empty shell has one too.", "What a shell has below the lowest energy that is counted, as in the 2s bands of N, O and F, is left out, so its count can be short.", "Energies are from the valence-band top, and states are counted down to −12 eV. A shell may have gaps between its marks, so its centre is a mean and needn't be a level. Weight in a distant band can pull a mark far out, and the centre too.", "The U lowers the filled states of the shell that it acts on and raises the empty ones, so these figures depend on its size.", "The shares of the highest filled and the lowest empty state are means over any states that are degenerate with them. Those within 0.3 eV can differ, since a flatter band nearby can outweigh that state.", "The rest of the states lies in shells that aren't named, such as most elements' outer s, or in no orbital, as between the atoms. Most metals' empty p shells aren't projected on, so their neighbours' counts and shares take in part of that weight.", "These states are calculated without spin–orbit coupling, which would split W 5d.", "The remaining notes are on the crystal's structure and ground state.", "In our tests on oxides of divalent Mn or Ni, the gap in r²SCAN with a U was mostly too narrow, by up to 1.8 eV.", "r²SCAN+U can choose the wrong magnetic order, or give one to a crystal that really has none."], "caution": "The crystal's structure or ground state is in some doubt; see the notes after the results.", "structure": {"cell": {"a": 5.531, "b": 4.684, "c": 5.539, "beta": 114.06}, "sites": [["Ni", "2a", 0, 0, 0], ["W", "2d", 0.5, 0, 0.5], ["O", "4e", 0.1769, 0.1879, 0.3755], ["O", "4e", 0.3634, 0.7121, 0.6727]], "relaxed_in": "r²SCAN+U (U = 2.4 eV on Ni and 3 eV on W)", "starting_structure": "a calculated one from the Alexandria database"}, "values": {"filled_shells": {"Ni 3d": {"electrons_per_atom": 8.2, "centre_eV": -2.59, "lower_mark_eV": -5.3, "upper_mark_eV": -0.8}, "W 5d": {"electrons_per_atom": 3.0, "centre_eV": -4.92, "lower_mark_eV": -6.9, "upper_mark_eV": -1.9}, "O 2p": {"electrons_per_atom": 4.9, "centre_eV": -3.28, "lower_mark_eV": -6.2, "upper_mark_eV": -0.9}}, "shares_within_0.3_eV_of_the_valence_band_top_percent": {"O 2p": 64, "Ni 3d": 28, "W 5d": 7, "the rest": 2}, "shares_within_0.3_eV_of_the_conduction_band_bottom_percent": {"W 5d": 83, "O 2p": 14, "Ni 3d": 1, "the rest": 1}, "shares_of_the_highest_filled_state_percent": {"O 2p": 67, "Ni 3d": 23, "W 5d": 8, "the rest": 1}, "shares_of_the_lowest_empty_state_percent": {"W 5d": 89, "O 2p": 10, "the rest": 1}}, "ground_state": {"method": "r²SCAN+U", "program": "our DFT code", "energy_above_hull_meV_per_atom": 88, "magnetic_order": "antiferromagnetic"}, "notes_on_the_results": {"notes": ["The remaining notes are on the crystal's structure and ground state.", "The crystal lies 88 meV per atom above another structure of this formula, a measured one (COD 8103678) in space group P2/c."]}, "run_times": {"this_property": ["Our DFT code, r²SCAN+U single point with density of states (24 atoms, 90 k-points, 720-point k-mesh for the density of states, spin-polarised): 2.3 min on 16 vCPUs (AMD EPYC)."]}}